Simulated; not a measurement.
{"material": "amorphous SiO₂/largely crystalline HfO₂ with an oxide layer of 50% Be and 50% P, at 3.6×10¹⁴ cations/cm²", "family": "thinner and thicker dipole layers between amorphous silica and largely crystalline hafnia", "design": {"dopant": "P", "codopant": "Be", "share": 50, "cations": 4}, "added_cations_1e14_per_cm2": {"Be": 1.81, "P": 1.81}, "method": "Learned potentials made this structure. NEP89 quenched the two films, and PET-MAD relaxed them, and then, with every mass set to 25 u, melted the middle of the stack at 5000 K, held it at 3200 K for 4.5 ps, cooled it to 1400 K in 9 ps and then to 100 K, and relaxed it. r²SCAN at 500 eV (PAW, Γ point, dipole correction) then relaxed it for up to 12 steps, towards 0.12 eV/Å. Atoms tagged 0 stayed where the potentials put them, and those tagged 2 moved as one body. The undoped stacks' and crystalline oxides' values were calculated beforehand in the DFT code, with the same PAW files. A threshold shift is the vacuum step of a blank, which is the same stack with a layer of HfO₂, less this stack's. In trials with P alone, at eight cations a cell, no chain of bonds joined the silica to the hafnia in 3 of 16 cells. The shift of such a cell is that of two separate faces with the oxide between them, and not of a bonded gate stack. The blank's layer has as many cations as this one. What HSE06 adds to the blank is taken from a blank with eight. No cell was tested for whether bonds still join the silica to the hafnia.", "check_against_measurements": "At this dose the method failed its check. With La, Al and Y, mean shifts from the blank were 0.165 V off, where predicting no shift gives 0.166, though the three came out in the measured order. From the stack with no layer, which wasn't the check's zero, they were 0.05 V off. The measured values were interpolated or scaled from other doses, and the other elements and quantities are unchecked at this one. No measured shift was compared for Be. No measured shift was compared for P.", "limits": "There is no silicon channel, gate metal or fixed charge, and the layer was put at the interface by hand. The potentials have no explicit long-range electrostatics. PET-MAD's energies favour large dipoles more than r²SCAN's do, so it probably exaggerates differences between layers. The slab's free faces can set its gap. The melt's height is fixed by an assumed volume for each oxide, which the added thickness mostly repeats.", "note": "This is one small glass. Its step scatters from glass to glass by 0.6 to 1.2 V, depending on the layer, so only the mean of many is a prediction. A state's shares are as the DFT code divides it among the atoms, and another division would give other shares.", "zero_of_the_shifts": "The blank only adds HfO₂ to HfO₂, which should shift nothing, yet its vacuum step lies 0.21 ± 0.05 V from that of the stack with no layer, for an unknown cause. So the zero of these shifts is unsure by about that much, and those from the blank were mostly more negative than the measured ones. This layer's mean shift is negative from the blank and positive from the stack with no layer, so the calculation doesn't show which way it moves a threshold.", "threshold_shift_of_all_cells_V": {"mean": -0.17, "standard_error": 0.089, "cells": 127, "mean_from_the_stack_with_no_layer": 0.041}, "r2SCAN": {"vacuum_step_hafnia_less_silica_eV": -1.476, "slab_gap_eV": 4.432, "highest_filled_state_shares": {"O": 0.95, "Si": 0.0, "Hf": 0.05, "P": 0.0, "Be": 0.0}, "lowest_empty_state_shares": {"O": 0.4, "Si": 0.0, "Hf": 0.59, "P": 0.0, "Be": 0.0}, "threshold_shift_V": -0.067, "largest_force_left_eV_per_angstrom": 0.105, "dopants": {"Be": {"effective_coordination_number": 3.22, "oxygen_bond_angstrom": 1.589, "share_of_its_oxygens_on_Si": 0.17, "share_of_its_oxygens_on_Hf": 0.83}, "P": {"effective_coordination_number": 3.97, "oxygen_bond_angstrom": 1.539, "share_of_its_oxygens_on_Si": 0.12, "share_of_its_oxygens_on_Hf": 0.88}}, "Si_O_Si_bridges": 44, "oxygens_on_one_Si": 8, "O_O_bonds": 0}, "structure_from_the_learned_potentials": {"cell_angstrom": [10.5, 10.5, 28.0], "elements": "O Si Si Si O O O Si O O O O O O O Si O O Si Si O O Si O O Si O O Si O Si O Si O Si O O O Si O O O O O Si Si O O O Si O O O O Si O O Si O O O O O Si O Si O Si Si Si O O O O O Hf O Hf O O Hf Hf Hf Hf Hf O O O Hf O O O O Hf O Hf O O O O O O O O O O O O O Hf O Hf Hf O Hf Hf O O O O Hf Hf O O O Hf O O Hf O Hf Hf Hf O O O Hf O O O O Hf O O P O O O O O Be O Be P O", "tags": "11101010011010101100010010001110100001111110111101101010100001010011101011112111111121212122222122121222122212212221111121112221112222112212212111111111111", "positions_angstrom": [[1.644, 7.6, 13.359], [6.495, 9.929, 10.326], [1.904, 7.156, 11.842], [6.634, 8.382, 7.534], [3.601, 10.042, 12.894], [3.826, 2.789, 8.849], [7.657, 9.684, 11.425], [9.465, 2.589, 8.302], [0.504, 2.255, 7.838], [7.537, 6.833, 13.357], [0.858, 7.526, 10.678], [0.215, 10.23, 7.795], [5.079, 9.415, 10.839], [9.564, 5.928, 6.114], [6.347, 1.054, 10.206], [0.152, 10.073, 6.16], [0.29, 3.02, 11.846], [6.505, 3.501, 11.137], [8.408, 1.641, 5.865], [4.251, 2.934, 7.309], [5.741, 6.997, 7.536], [3.308, 7.729, 11.376], [5.97, 5.375, 7.457], [7.142, 5.053, 6.393], [6.239, 6.183, 11.285], [5.689, 0.572, 6.127], [8.088, 7.968, 6.991], [10.138, 7.206, 8.425], [10.427, 1.689, 10.938], [1.784, 5.443, 12.076], [5.933, 4.858, 10.444], [8.391, 1.663, 7.5], [3.55, 3.382, 10.276], [6.766, 9.087, 8.976], [2.854, 0.858, 6.173], [1.548, 0.157, 5.5], [4.211, 0.313, 5.457], [1.127, 0.989, 10.042], [10.134, 6.729, 9.963], [9.422, 2.324, 14.465], [4.308, 4.781, 10.466], [9.505, 8.52, 12.802], [2.001, 3.66, 10.214], [4.683, 4.481, 7.01], [8.899, 7.042, 12.503], [4.281, 8.825, 12.097], [5.565, 0.565, 17.979], [9.324, 2.23, 9.87], [3.076, 2.492, 6.248], [8.98, 0.843, 15.133], [10.438, 5.142, 10.157], [6.43, 4.784, 8.892], [8.801, 6.976, 10.856], [9.149, 4.119, 7.905], [6.003, 6.547, 12.879], [2.651, 0.53, 7.783], [5.26, 7.977, 13.056], [9.586, 7.378, 6.891], [9.504, 0.503, 5.466], [8.792, 3.213, 5.466], [6.974, 1.133, 5.276], [4.142, 2.286, 11.345], [6.045, 9.573, 6.621], [5.825, 2.052, 11.383], [5.433, 1.809, 7.164], [8.686, 4.574, 6.411], [9.867, 0.548, 11.904], [8.836, 9.948, 12.488], [0.919, 4.357, 11.153], [1.196, 0.878, 8.417], [5.92, 1.471, 12.866], [10.424, 8.464, 5.994], [8.676, 2.486, 19.084], [2.636, 2.847, 16.709], [1.386, 2.358, 19.042], [8.744, 6.289, 16.781], [10.127, 1.288, 20.909], [3.086, 3.463, 18.566], [1.548, 4.872, 18.399], [6.858, 3.59, 17.377], [4.1, 1.268, 13.726], [10.31, 3.742, 18.669], [2.815, 8.943, 18.584], [6.657, 8.563, 18.438], [6.627, 5.067, 22.297], [3.033, 7.842, 17.015], [4.878, 9.019, 22.662], [4.947, 2.91, 19.108], [4.878, 7.651, 21.191], [10.28, 0.298, 15.912], [3.122, 3.816, 20.711], [6.627, 6.534, 20.903], [10.13, 3.816, 20.714], [10.126, 5.065, 22.3], [3.125, 1.287, 20.906], [9.868, 9.106, 18.477], [4.874, 3.77, 22.662], [1.379, 9.015, 22.663], [2.926, 5.536, 15.081], [10.126, 6.535, 20.907], [6.824, 6.525, 17.589], [1.379, 3.769, 22.674], [1.376, 0.958, 22.724], [8.377, 0.962, 22.723], [4.822, 8.102, 19.106], [8.373, 6.213, 22.721], [6.634, 3.814, 20.714], [4.878, 0.96, 22.716], [5.031, 0.754, 15.446], [4.877, 2.401, 21.19], [6.634, 9.064, 20.708], [1.478, 1.076, 16.686], [1.376, 7.65, 21.188], [1.376, 6.212, 22.721], [8.377, 7.652, 21.189], [1.022, 5.958, 14.245], [4.172, 5.132, 17.924], [9.897, 5.927, 13.084], [8.121, 10.211, 18.422], [1.245, 7.821, 19.074], [10.127, 10.312, 22.294], [2.446, 6.054, 16.961], [1.14, 10.187, 18.16], [9.101, 4.621, 15.475], [3.128, 6.536, 20.907], [6.629, 10.316, 22.293], [10.129, 9.065, 20.707], [9.301, 8.149, 16.841], [7.293, 1.644, 17.923], [8.402, 7.781, 19.173], [1.376, 2.403, 21.198], [8.379, 2.405, 21.196], [3.126, 10.312, 22.293], [8.382, 3.77, 22.672], [8.365, 10.496, 13.931], [10.406, 2.836, 16.719], [3.126, 5.064, 22.298], [6.63, 1.286, 20.903], [7.807, 1.235, 16.137], [4.878, 6.212, 22.724], [8.38, 9.019, 22.664], [6.058, 4.761, 18.584], [3.126, 9.064, 20.706], [5.62, 9.085, 16.632], [4.918, 10.436, 16.714], [9.198, 5.292, 18.319], [5.261, 5.383, 13.645], [3.398, 10.441, 17.121], [3.644, 3.252, 14.13], [0.9, 3.81, 14.678], [2.455, 2.903, 15.072], [2.234, 1.293, 14.842], [4.056, 4.745, 14.251], [10.034, 3.442, 15.317], [0.57, 6.311, 16.129]]}, "structure_after_r2SCAN": {"cell_angstrom": [10.5, 10.5, 28.0], "elements": "O Si Si Si O O O Si O O O O O O O Si O O Si Si O O Si O O Si O O Si O Si O Si O Si O O O Si O O O O O Si Si O O O Si O O O O Si O O Si O O O O O Si O Si O Si Si Si O O O O O Hf O Hf O O Hf Hf Hf Hf Hf O O O Hf O O O O Hf O Hf O O O O O O O O O O O O O Hf O Hf Hf O Hf Hf O O O O Hf Hf O O O Hf O O Hf O Hf Hf Hf O O O Hf O O O O Hf O O P O O O O O Be O Be P O", "tags": "11101010011010101100010010001110100001111110111101101010100001010011101011112111111121212122222122121222122212212221111121112221112222112212212111111111111", "positions_angstrom": [[1.595, 7.556, 13.391], [6.458, 9.904, 10.33], [1.872, 7.12, 11.873], [6.634, 8.382, 7.534], [3.584, 10.021, 12.888], [3.826, 2.789, 8.849], [7.616, 9.649, 11.428], [9.465, 2.589, 8.302], [0.504, 2.255, 7.838], [7.516, 6.789, 13.38], [0.835, 7.495, 10.705], [0.215, 10.23, 7.795], [5.04, 9.37, 10.822], [9.564, 5.928, 6.114], [6.307, 1.028, 10.225], [0.152, 10.073, 6.16], [0.271, 2.99, 11.847], [6.481, 3.478, 11.136], [8.408, 1.641, 5.865], [4.251, 2.934, 7.309], [5.741, 6.997, 7.536], [3.286, 7.678, 11.42], [5.97, 5.375, 7.457], [7.142, 5.053, 6.393], [6.225, 6.153, 11.304], [5.689, 0.572, 6.127], [8.088, 7.968, 6.991], [10.138, 7.206, 8.425], [10.403, 1.66, 10.939], [1.756, 5.408, 12.093], [5.92, 4.84, 10.443], [8.391, 1.663, 7.5], [3.535, 3.373, 10.274], [6.766, 9.087, 8.976], [2.854, 0.858, 6.173], [1.548, 0.157, 5.5], [4.211, 0.313, 5.457], [1.11, 0.971, 10.044], [10.122, 6.712, 9.963], [9.337, 2.295, 14.49], [4.296, 4.77, 10.463], [9.462, 8.488, 12.806], [1.986, 3.643, 10.22], [4.683, 4.481, 7.01], [8.865, 7.005, 12.501], [4.262, 8.794, 12.1], [5.477, 0.512, 17.998], [9.316, 2.221, 9.867], [3.076, 2.492, 6.248], [8.904, 0.805, 15.132], [10.429, 5.124, 10.158], [6.43, 4.784, 8.892], [8.779, 6.947, 10.85], [9.149, 4.119, 7.905], [5.981, 6.519, 12.895], [2.651, 0.53, 7.783], [5.263, 7.965, 13.054], [9.586, 7.378, 6.891], [9.504, 0.503, 5.466], [8.792, 3.213, 5.466], [6.974, 1.133, 5.276], [4.115, 2.276, 11.345], [6.045, 9.573, 6.621], [5.792, 2.034, 11.394], [5.433, 1.809, 7.164], [8.686, 4.574, 6.411], [9.833, 0.511, 11.894], [8.795, 9.917, 12.485], [0.898, 4.33, 11.156], [1.196, 0.878, 8.417], [5.89, 1.461, 12.882], [10.424, 8.464, 5.994], [8.585, 2.447, 19.138], [2.562, 2.773, 16.742], [1.303, 2.322, 19.115], [8.668, 6.238, 16.79], [10.041, 1.265, 20.969], [3.002, 3.393, 18.607], [1.471, 4.804, 18.423], [6.784, 3.53, 17.428], [4.075, 1.24, 13.744], [10.23, 3.679, 18.718], [2.738, 8.892, 18.628], [6.588, 8.5, 18.478], [6.541, 5.044, 22.358], [2.987, 7.756, 17.101], [4.792, 8.996, 22.722], [4.864, 2.855, 19.168], [4.792, 7.628, 21.252], [10.228, 0.242, 15.858], [3.036, 3.793, 20.772], [6.54, 6.512, 20.963], [10.044, 3.793, 20.775], [10.04, 5.042, 22.36], [3.039, 1.264, 20.966], [9.797, 9.046, 18.543], [4.788, 3.747, 22.722], [1.293, 8.992, 22.724], [2.862, 5.48, 15.106], [10.04, 6.512, 20.967], [6.762, 6.453, 17.652], [1.293, 3.746, 22.734], [1.29, 0.935, 22.784], [8.29, 0.939, 22.783], [4.754, 8.072, 19.164], [8.287, 6.19, 22.781], [6.548, 3.791, 20.774], [4.792, 0.937, 22.776], [4.978, 0.675, 15.463], [4.791, 2.378, 21.251], [6.548, 9.041, 20.769], [1.411, 0.986, 16.654], [1.29, 7.627, 21.249], [1.29, 6.189, 22.782], [8.291, 7.629, 21.25], [0.965, 5.912, 14.268], [4.09, 5.049, 17.941], [9.861, 5.884, 13.079], [8.048, 10.166, 18.484], [1.158, 7.796, 19.129], [10.041, 10.289, 22.355], [2.376, 5.981, 16.992], [1.06, 10.131, 18.159], [9.06, 4.582, 15.489], [3.042, 6.513, 20.967], [6.543, 10.293, 22.354], [10.043, 9.042, 20.768], [9.199, 8.102, 16.901], [7.221, 1.574, 17.97], [8.323, 7.736, 19.237], [1.29, 2.38, 21.258], [8.293, 2.382, 21.256], [3.04, 10.289, 22.354], [8.296, 3.747, 22.733], [8.296, 10.47, 13.918], [10.33, 2.772, 16.75], [3.04, 5.042, 22.358], [6.544, 1.264, 20.964], [7.758, 1.159, 16.187], [4.792, 6.189, 22.784], [8.294, 8.996, 22.725], [5.971, 4.701, 18.62], [3.04, 9.041, 20.767], [5.571, 9.019, 16.661], [4.854, 10.361, 16.733], [9.179, 5.252, 18.31], [5.212, 5.379, 13.677], [3.332, 10.349, 17.12], [3.614, 3.219, 14.166], [0.848, 3.747, 14.714], [2.421, 2.848, 15.106], [2.205, 1.247, 14.838], [4.007, 4.719, 14.279], [9.98, 3.392, 15.348], [0.508, 6.289, 16.141]]}, "run_times": ["melt and quench of 2 cells with the learned potential PET-MAD, 64 runs (155 atoms): 3,953 to 5,178 s each on 4 vCPUs (AMD EPYC).", "r²SCAN relaxation, 128 runs (155 atoms): 99 to 904 s each on 16 vCPUs (AMD EPYC, Intel Xeon).", "HSE06 single point, 3 runs (155 atoms): 358 to 512 s each on 16 vCPUs (AMD EPYC)."]}